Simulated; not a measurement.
{"formula": "Sr2NiCu3Si2", "space_group": "P3m1", "property": "optical response and colour of a metal", "method": {"name": "r²SCAN", "program": "dft", "known_error": "In our tests on 21 metals, its reflectance near 633 nm missed the measured one by 4 percentage points in the median, but by 19 to 28 in copper, TiN and AuAl₂, and in an earlier test by 38 in VN."}, "notes": ["The spectrum is that of independent particles, without local fields or spin–orbit coupling. The free electrons' damping isn't calculated, but taken as 0.1 eV. The transitions between bands are smeared by 0.1 eV, and their lifetimes, which would smooth peaks and dips, are left out.", "A reflectance is a flat surface's at normal incidence, and the colour is that of its mirror reflection in daylight. They and ε are means over polarisations. The film is free-standing and has that mean ε, and the sunlight is AM1.5G. The sphere is far smaller than the wavelength, and a value for a range is a mean over photon energy.", "r²SCAN puts the filled d bands of Cu too high, so any transitions from them begin too low, in a true metal by some tenths of an eV.", "The lowest plasmon is taken as the first energy at which ε₁ rises through zero with an ε₂ under 2, or under 5 if that zero is sharp. The strongest peak of energy loss can lie far higher. Over 8 eV ε₁ often grazes zero, so the plasmon can be many eV wide, and another zero could have counted. Its energy hasn't been tested against measurement."], "structure": {"cell": {"a": 4.09, "c": 10.602}, "sites": [["Sr", "1a", 0, 0, 0], ["Sr", "1b", "1/3", "2/3", 0.4932], ["Ni", "1a", 0, 0, 0.2785], ["Cu", "1a", 0, 0, 0.7133], ["Cu", "1b", "1/3", "2/3", 0.2105], ["Cu", "1b", "1/3", "2/3", 0.7828], ["Si", "1c", "2/3", "1/3", 0.2575], ["Si", "1c", "2/3", "1/3", 0.7488]], "relaxed_in": "r²SCAN", "starting_structure": "a calculated one from the Open Quantum Materials Database"}, "values": {"unscreened_plasma_energy_of_free_electrons_eV": 4.53, "least_unscreened_plasma_energy_over_polarisations_eV": 1.92, "polarisation_of_plasmon_and_onset": "across c", "lowest_plasmon_eV": 12.21, "interband_onset_eV": null, "reflectance_percent": {"450 nm": 42, "550 nm": 50, "633 nm": 55, "650 nm": 56}, "permittivity_at_633_nm": {"ε1": -3.8, "ε2": 9.4}, "interband_ε2": {"0.5 eV": 39, "0.75 eV": 28, "1 eV": 15, "1.25 eV": 9.6, "1.5 eV": 14, "2 eV": 9.0, "3 eV": 6.3, "5 eV": 5.0}, "plasmonic_quality_−ε1/ε2_at_633_nm": 0.4, "colour_CIELAB": {"L*": 77, "a*": -1, "b*": 9, "C*": 9}, "sunlight_absorbed_by_an_opaque_piece_percent": 42, "daylight_through_a_10_nm_film_percent": 44, "width_of_hyperbolic_range_eV": 0.42, "absorption_of_a_small_sphere_in_water_um2_per_um3": {"400 to 700 nm": 30, "700 to 1350 nm": 5.7}, "mean_interband_ε2_from_800_to_2500_nm": 20}, "ground_state": {"method": "r²SCAN", "program": "dft", "energy_above_hull_meV_per_atom": 6, "magnetic_order": "none"}, "notes_on_the_results": {"notes": ["The free electrons' plasma energy is 4.53 eV (5.4 across c and 1.9 along c). The plasmon is given for light polarised across c, where the crystal conducts best. That polarisation's ε₁ first rises through zero at 3.34 eV, but with an ε₂ of 5.6 that is too damped to count as a plasmon. The lowest zero that is sharp, or has little loss, is the plasmon at 12.21 eV.", "Up to 8 eV, the mean ε₂ of the transitions between bands has local peaks of 15 at 1.6 eV and 7.7 at 4.4 eV. For light polarised across c, the ε₂ of the transitions between bands is already over 1 at 0.3 eV, the lowest energy that is looked at, so no onset is given. A clear window, in which it stays under 1 just above the plasmon, is looked for only where the plasmon lies under 5 eV.", "At 633 nm, by axis, ε is −8.1 + 9.3i across c and 5.0 + 9.8i along c. Depending on the polarisation, it reflects 64% across c and 36% along c, a contrast of 28 points.", "Between 0.5 and 5 eV, a small sphere of it in water absorbs with its most prominent peak at 2.76 eV, where its cross-section for each volume is 47 μm² per μm³ and ε is −2.3 + 5.0i for the polarisation that absorbs most. By 5 eV that cross-section has risen further, to 86. The sphere's plasmon needs ε₁ near −3.5 and a small ε₂.", "From 1.03 eV to 1.45 eV the crystal is hyperbolic: ε₁ is negative for one polarisation and positive for another, and in both larger in size than ε₂. The loss matters least at 1.18 eV, where ε is −26 + 15i across c and 9.7 + 5.3i along c. Its lower end is set by the positive ε₁, and just beyond it ε is 5.2 + 5.5i along c. Its upper end is set by the negative ε₁, and just beyond it ε is −13 + 13i across c."]}, "run_times": {"this_property": ["r²SCAN single point with independent-particle optics (8 atoms, 432 k-points, 113 bands, k·p interpolation between the k-points): 80 s on 4 vCPUs (AMD EPYC)."]}}